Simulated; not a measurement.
{"formula": "C12H12ClN3O5", "space_group": "P-1", "property": "Bader charges", "method": {"name": "r²SCAN+rVV10, with Bader's analysis of the density", "program": "our DFT code", "known_error": "In our tests on over 100 crystals, our DFT code's and VASP's mean charges of an element differed by 0.01 e in the median, and by about 0.3 e at most, in perchlorates, where our DFT code's match a calculation with all the electrons."}, "notes": ["Sites are numbered by element in the order of the structure's list, and are given only where an element's atoms differ by 0.05 e or more.", "A Bader charge is not an oxidation state: in a salt it's usually smaller, and in an alloy it also counts how the atoms share the space.", "Our own script averages the atoms' charges, and gives any maximum of the density on a bond between two like atoms of a non-metal or metalloid to those atoms.", "The remaining notes are on the crystal's structure and ground state.", "In a crystal of molecules, the gap in r²SCAN+rVV10 was typically 35 to 45% narrower than by G₀W₀ in our tests."], "structure": {"cell": {"a": 8.903, "b": 9.331, "c": 9.528, "alpha": 63.25, "beta": 66.69, "gamma": 86.06}, "sites": [["C", "2i", 0.0259, 0.0325, 0.2626], ["C", "2i", 0.0389, 0.8262, 0.8054], ["C", "2i", 0.0427, 0.5021, 0.3128], ["C", "2i", 0.0711, 0.0947, 0.5771], ["C", "2i", 0.1355, 0.4826, 0.6306], ["C", "2i", 0.1761, 0.6383, 0.1787], ["C", "2i", 0.2005, 0.8149, 0.71], ["C", "2i", 0.2327, 0.0809, 0.4816], ["C", "2i", 0.297, 0.9398, 0.5486], ["C", "2i", 0.3453, 0.323, 0.6767], ["C", "2i", 0.3553, 0.1483, 0.7824], ["C", "2i", 0.349, 0.5888, 0.133], ["H", "2i", 0.0326, 0.2727, 0.0693], ["H", "2i", 0.1217, 0.7597, 0.4353], ["H", "2i", 0.1499, 0.0178, 0.1906], ["H", "2i", 0.3066, 0.0691, 0.7499], ["H", "2i", 0.2866, 0.1093, 0.9194], ["H", "2i", 0.3053, 0.1796, 0.3569], ["H", "2i", 0.359, 0.501, 0.0847], ["H", "2i", 0.3782, 0.5346, 0.2452], ["H", "2i", 0.406, 0.3619, 0.5387], ["H", "2i", 0.3966, 0.4039, 0.7057], ["H", "2i", 0.4205, 0.9241, 0.4773], ["H", "2i", 0.484, 0.1328, 0.76], ["O", "2i", 0.1519, 0.7781, 0.1138], ["O", "2i", 0.1702, 0.3402, 0.7219], ["O", "2i", 0.1821, 0.5516, 0.9105], ["O", "2i", 0.2407, 0.5964, 0.5093], ["O", "2i", 0.4215, 0.6714, 0.7037], ["N", "2i", 0.0026, 0.235, 0.5121], ["N", "2i", 0.0982, 0.3655, 0.3823], ["N", "2i", 0.2727, 0.67, 0.7792], ["Cl", "2i", 0.5005, 0.7597, 0.9721]], "relaxed_in": "r²SCAN+rVV10", "starting_structure": "a measured one from the Crystallography Open Database"}, "values": {"mean_charges_e": {"C": 0.37, "H": 0.12, "O": -0.91, "N": -0.37, "Cl": -0.29}, "charges_of_unlike_sites_e": {"C1": 0.02, "C2": 0.03, "C3": 0.57, "C4": 0.39, "C5": 1.65, "C6": 1.09, "C7": 0.25, "C8": 0.01, "C9": 0.0, "C10": 0.4, "C11": 0.01, "C12": 0.07, "H1": 0.15, "H2": 0.51, "H3": 0.09, "H4": 0.02, "H5": 0.03, "H6": 0.12, "H7": 0.12, "H8": 0.12, "H9": 0.07, "H10": 0.06, "H11": 0.11, "H12": 0.02, "O1": -1.17, "O2": -1.13, "O3": -0.5, "O4": -1.23, "O5": -0.51, "N1": -0.77, "N2": -0.67, "N3": 0.33}, "mean_basin_volumes_Å3": {"C": 8.9, "H": 5.7, "O": 15.7, "N": 10.4, "Cl": 30.6}}, "ground_state": {"method": "r²SCAN+rVV10", "program": "our DFT code", "energy_above_hull_meV_per_atom": 390, "magnetic_order": "none"}, "run_times": {"this_property": ["Our DFT code, r²SCAN+rVV10 single point with Bader charges (66 atoms, 64 k-points): 65 s on 16 vCPUs (Intel Xeon)."]}}